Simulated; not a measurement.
{"formula": "HfZrIn2", "space_group": "Cmmm", "property": "Bader charges", "method": {"name": "r²SCAN, with Bader's analysis of the density", "program": "our DFT code", "known_error": "In our tests on over 100 crystals, our DFT code's and VASP's mean charges of an element differed by 0.01 e in the median, and by about 0.3 e at most, in perchlorates, where our DFT code's match a calculation with all the electrons."}, "notes": ["A Bader charge is not an oxidation state: in a salt it's usually smaller, and in an alloy it also counts how the atoms share the space.", "Our own script averages the atoms' charges, and gives any maximum of the density on a bond between two like atoms of a non-metal or metalloid to those atoms.", "Electrons between the atoms, as in an electride, count as an atom's unless the density has a maximum there.", "The values leave out spin–orbit coupling."], "structure": {"cell": {"a": 6.243, "b": 8.874, "c": 3.124}, "sites": [["Hf", "2a", 0, 0, 0], ["Zr", "2b", 0.5, 0, 0], ["In", "4f", 0.25, 0.25, 0.5]], "relaxed_in": "r²SCAN", "starting_structure": "a calculated one from the Alexandria database"}, "values": {"mean_charges_e": {"Hf": 0.79, "Zr": 0.88, "In": -0.83}, "mean_basin_volumes_Å3": {"Hf": 18.9, "Zr": 18.1, "In": 24.8}}, "ground_state": {"method": "r²SCAN", "program": "our DFT code", "energy_above_hull_meV_per_atom": 3, "magnetic_order": "none"}, "run_times": {"this_property": ["Our DFT code, r²SCAN single point with Bader charges (4 atoms, 2,448 k-points): 37 s on 4 vCPUs (Intel Xeon)."]}}